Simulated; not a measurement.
{"step": "CF3C(O)O* → CF3* + CO2*", "face": "Rh(111)", "about": "Part of a network of reactions for the thermal atomic layer deposition of Rh on itself. The slab was cut from the crystal at rev-vdW-DF2's lattice (a = 3.811 Å), and is 6.6 Å thick, with its lowest 50% of atoms held. In rev-vdW-DF2's tests of this slab with Cl, CO and an adatom, a finer k-mesh than the energies' moved an energy of adsorption by up to 0.01 eV (0.6%), a wider cell (where the site was the same) by 0.04 eV (2.1%), and more held layers by 0.06 eV (3.0%), where the percentages are of those energies' mean size. The clean slab has no moment in rev-vdW-DF2, but r²SCAN+rVV10 has a magnetic state that is 3 meV an atom lower, which isn't used.", "method": "Plane-wave PAW DFT in our DFT code. rev-vdW-DF2 made the structures and vibrations, from starts that learned potentials proposed, and r²SCAN+rVV10, optB88-vdW and RPBE are single points on those structures. optB88-vdW is close kin to rev-vdW-DF2, so their agreement shows little, and RPBE has no dispersion, so it binds large fragments too weakly. A star marks what is adsorbed. Each fragment is alone in its cell on a clean face, where a film that grows is crowded and rough. Energies are electronic, with no zero-point energy unless they say so. The slab is Rh64, with its lowest 32 atoms held, in a cell of 1.01 nm² by 25 Å, with a dipole correction. Its k-mesh is 2×2 shifted for structures and 3×3 shifted for energies, which are extrapolated from a Gaussian smearing of 0.2 eV. Each energy had a search for lower electronic states. rev-vdW-DF2's also tested for a magnet, and the other methods have spin only where it found one. Wavenumbers are with the slab held still, so by the reduced mass the stretch of a bond to one of its atoms is too low, by up to about half where that atom is much the lighter. Reactants and products are each at their lowest found, and apart, from runs that aren't among those timed here. Atoms count as bonded within 1.22 times the sum of their covalent radii plus 0.1 Å, and hollows of different stacking aren't told apart.", "search": "The learned potential PET-MAD began 18 scans and 40 guesses with the bonds half made, and refined the lowest, which it also tried at 24 other places. Another learned potential climbed from 32 copies of the lowest tops. DFT tried 1 of the lowest paths, and a lower one may exist. Moves between sites and conformers are taken to be faster than the step. One calculator jumped between all these structures, which is the likely cause of any warning on its trajectory's energy.", "known_errors": ["Against 15 barriers of small molecules on Ru, Rh, Ir and NiAl, derived from measurements (three are those of functionals that match molecular beams, one of them RPBE), the mean absolute error was 0.41 eV (46% of the mean size) in rev-vdW-DF2, 0.50 (55%) in r²SCAN+rVV10, 0.35 (39%) in optB88-vdW and 0.16 (18%) in RPBE. On average rev-vdW-DF2 put the 7 from the gas 0.56 eV (77%) too low, the 5 splittings on the surface 0.29 eV (31%) too low and the 3 recombinations 0.28 eV (22%) too high. In rev-vdW-DF2, 29 differences between them of over 0.2 eV (0.87 on average) were 58% off, and 86% had the right sign. So rev-vdW-DF2 missed our pass mark (0.2 eV and 25%, with differences under 50% off and 85% right in sign). RPBE met it. Trends between faces are barely tested. No measured case had a halogen, a precursor or a large ligand, or was on Mo or a silicide.", "A random 162 steps were searched again on PET-MAD alone, about three times as hard and from another seed. In rev-vdW-DF2 its top was over 0.1 eV lower (about 14% of a typical barrier) in 24, and that much higher in 11. Only 10 of the lower ones were converged saddles that lead to the products, and those were at most 0.5 eV lower.", "As a test of the program alone, VASP made r²SCAN+rVV10 single points on the same structures for 1099 steps of smaller fragments without spin. Its barriers differed from our DFT code's by a mean 0.004 eV (0.6% of their mean size), and by at most 0.03."], "outcome": "The top is a saddle that was converged on DFT's forces, with a negative curvature along its mode. DFT relaxations from its two sides gave the structures before and after it. Those could stop at 0.05 eV/Å, so either may be a shelf and no true minimum.", "top_above_the_reactants_eV": {"rev-vdW-DF2": 1.83, "r²SCAN+rVV10": 1.76, "optB88-vdW": 1.86, "RPBE": 2.25, "range": "0.49 eV, 25% of their mean size (0.10 eV without RPBE)"}, "reaction_energy_eV": {"rev-vdW-DF2": 0.17, "r²SCAN+rVV10": 0.22, "optB88-vdW": 0.1, "RPBE": -0.07, "range": "0.29 eV, 207% of their mean size (0.12 eV without RPBE)", "signs": "differ, but only by RPBE's"}, "rates": {"about": "By transition-state theory, at kT/h over the highest in free energy of the top and the two sides, with no tunnelling, diffusion or count of equivalent paths. Where two fragments meet, a constant is per site, and is to be multiplied by both coverages. The adsorbate's atoms vibrate harmonically on a rigid slab, with imaginary modes and those under 50 cm⁻¹ raised to that, which understates the entropy of what is loosely bound.", "°C": [200, 300, 400], "forward": {"rev-vdW-DF2_zero_point_change_to_the_top_eV": -0.12, "rev-vdW-DF2_prefactor_over_the_top_at_300_°C_per_s": "5.7e+12", "log10_rate_constant_per_s": {"rev-vdW-DF2": [-5.6, -2.3, 0.0], "r²SCAN+rVV10": [-4.8, -1.7, 0.6], "optB88-vdW": [-5.9, -2.6, -0.2], "RPBE": [-10.0, -5.9, -3.1], "range": [5.2, 4.2, 3.7], "range_without_RPBE": [1.1, 0.9, 0.8]}}, "backward": {"rev-vdW-DF2_zero_point_change_to_the_top_eV": -0.03, "rev-vdW-DF2_prefactor_over_the_top_at_300_°C_per_s": "9.2e+09", "log10_rate_constant_per_s": {"rev-vdW-DF2": [-7.3, -4.4, -2.3], "r²SCAN+rVV10": [-6.0, -3.3, -1.4], "optB88-vdW": [-8.4, -5.2, -3.0], "RPBE": [-14.3, -10.1, -7.1], "range": [8.3, 6.8, 5.7], "range_without_RPBE": [2.4, 1.9, 1.6]}}}, "in_rev-vdW-DF2": {"apart": {"CF3C(O)O*": "O to 1 Rh (×2)", "CF3*": "C to 1 Rh", "CO2*": "no bond to the slab"}, "along_the_path": {"before": {"eV_against_the_top_on_the_structures_mesh": -1.82, "parting_C2–C4_Å": 1.55, "bonded": "O to 1 Rh (×2)"}, "top": {"eV_against_the_top_on_the_structures_mesh": 0.0, "parting_C2–C4_Å": 2.04, "bonded": "O to 1 Rh (×2); C to 3 Rh"}, "after": {"eV_against_the_top_on_the_structures_mesh": -0.98, "parting_C2–C4_Å": 2.7, "bonded": "O to 1 Rh (×2); C to 3 Rh; C to 1 Rh"}}, "at_the_top": {"bonds_to_the_slab_Å": {"O1–Rh(s)": [2.11], "C2–Rh(s)": [2.08, 2.49, 2.49], "O3–Rh(s)": [2.11]}, "own_bonds_Å": {"O1–C2": 1.29, "C2–O3": 1.29, "C4–F5": 1.36, "C4–F6": 1.35, "C4–F7": 1.36}, "bader_charge_e": -0.87, "bader_charges_e": {"O1": -1.02, "C2": 1.39, "O3": -1.02, "C4": 1.67, "F5": -0.64, "F6": -0.61, "F7": -0.64}, "work_function_eV": {"clean": 5.43, "with_it": 5.92}, "d_band_centre_of_the_bonded_atoms_when_clean_eV": -1.77, "largest_move_of_a_slab_atom_Å": 0.2, "wavenumbers_cm-1": "329i 32 54 85 86 133 195 216 284 335 348 427 516 529 635 677 921 992 1030 1073 1331", "structure_Å": "O1 0.00 0.00 2.06; C2 -1.04 0.72 1.80; O3 -1.15 1.97 2.05; C4 -2.61 -0.20 2.70; F5 -3.85 0.38 2.69; F6 -2.08 0.09 3.91; F7 -2.77 -1.55 2.68; Rh(s) 0.58 0.02 0.03; Rh(s) -2.19 0.05 0.20; Rh(s) -0.83 2.46 0.03"}}, "run_times": ["a search for a fragment's poses with the learned potential PET-MAD (71 atoms): 497 s on 16 vCPUs (AMD EPYC).", "a search for a step's saddles with the learned potential PET-MAD (71 atoms): 1,316 s on 16 vCPUs (AMD EPYC).", "rev-vdW-DF2 search for a saddle and its ends in our DFT code, with the learned potential PET-MAD choosing the steps (71 atoms): 520 s on 16 vCPUs (AMD EPYC).", "rev-vdW-DF2 relaxation of a slab in our DFT code (64 atoms): 27 s on 16 vCPUs (AMD EPYC).", "rev-vdW-DF2 single point on a slab in our DFT code, with a search for lower electronic states, 3 runs (64 to 71 atoms): 18 to 285 s each on 16 vCPUs (AMD EPYC).", "r²SCAN+rVV10 single point on a slab in our DFT code, with a search for lower electronic states, 2 runs (64 to 71 atoms): 101 to 585 s each on 16 vCPUs (AMD EPYC, Intel Xeon).", "optB88-vdW single point on a slab in our DFT code, with a search for lower electronic states, 2 runs (64 to 71 atoms): 40 to 53 s each on 16 vCPUs (AMD EPYC).", "RPBE single point on a slab in our DFT code, with a search for lower electronic states, 2 runs (64 to 71 atoms): 29 to 47 s each on 16 vCPUs (AMD EPYC).", "searches for saddles and their ends with a learned potential, and not DFT (71 atoms): 15 s on one shared H100.", "rev-vdW-DF2 force constants of an adsorbate by finite differences in our DFT code, 2 runs (71 atoms): 266 to 1,010 s each on 16 vCPUs (AMD EPYC, Intel Xeon)."]}